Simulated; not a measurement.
{"formula": "InSe3", "space_group": "P1", "property": "electronic permittivity and Born charges", "method": {"name": "HSE06 perturbation theory, with the ions held, on the structure from r²SCAN+rVV10", "program": "dft", "known_error": "In our tests of HSE06 on 19 crystals without moments, the electronic permittivity was typically 2% from the measured one, and at worst 35% too low."}, "notes": ["The indices and the reflectance, at normal incidence, hold well below the gap and above the vibrations, and the polarisability is by Clausius and Mossotti's relation. A single permittivity is a mean over directions, and the single index and the reflectance follow from the mean electronic permittivity. The principal indices are listed lowest first, and the birefringence is their spread.", "Tensors have x along a and y in the plane of a and b, and a Born tensor is that of the atom at its site's listed position, with a row for each direction of the field. An element's sites are numbered in the structure's order.", "The structure's stability wasn't tested in HSE06."], "caution": "Some of these results are doubtful; see the notes after them.", "values": {"electronic_permittivity": 7.68, "refractive_index": 2.77, "principal_refractive_indices": [2.604, 2.717, 2.981], "birefringence": 0.377, "reflectance_below_the_gap": 0.221, "electronic_polarisability_Å3_per_formula_unit": 18.9, "electronic_permittivity_tensor": [[7.42, 0.04, 0.57], [0.04, 7.23, -0.68], [0.57, -0.68, 8.4]], "born_charges_e": [{"site": "In1", "mean": 2.84, "tensor": [[3.1, -0.24, 0.52], [0.12, 2.45, -0.84], [0.03, -0.97, 2.97]]}, {"site": "In2", "mean": 2.53, "tensor": [[3.17, 0.08, -0.07], [-0.13, 1.71, -0.44], [0.01, -0.24, 2.72]]}, {"site": "Se1", "mean": -0.86, "tensor": [[-1.47, 0.23, 0.43], [0.38, -0.47, 0.24], [0.25, 0.47, -0.64]]}, {"site": "Se2", "mean": -0.55, "tensor": [[-1.14, -0.24, -0.4], [-0.11, -0.41, 0.22], [-0.5, -0.24, -0.1]]}, {"site": "Se3", "mean": 0.02, "tensor": [[-0.68, -0.04, 0.15], [-0.13, 0.08, -1.36], [0.29, -1.32, 0.64]]}, {"site": "Se4", "mean": -2.34, "tensor": [[-2.44, -0.25, -0.3], [-0.28, -1.94, 0.86], [-0.23, 0.71, -2.62]]}, {"site": "Se5", "mean": -1.91, "tensor": [[-2.54, 0.18, -0.01], [0.07, -1.58, 0.49], [0.18, 0.48, -1.61]]}, {"site": "Se6", "mean": 0.27, "tensor": [[2.0, 0.28, -0.33], [0.08, 0.16, 0.84], [-0.04, 1.11, -1.35]]}]}, "structure": {"cell": {"a": 4.102, "b": 7.622, "c": 8.078, "alpha": 67.22, "beta": 84, "gamma": 81}, "sites": [["In", "1a", 0, 0, 0], ["In", "1a", 0.4339, 0.4613, 0.7293], ["Se", "1a", 0.2597, 0.8247, 0.5396], ["Se", "1a", 0.4144, 0.5359, 0.2465], ["Se", "1a", 0.4706, 0.2672, 0.5252], ["Se", "1a", 0.5559, 0.9015, 0.8641], ["Se", "1a", 0.9059, 0.3609, 0.9621], ["Se", "1a", 0.9793, 0.7258, 0.347]], "relaxed_in": "r²SCAN+rVV10", "starting_structure": "a calculated one from the Alexandria database"}, "ground_state": {"method": "r²SCAN+rVV10", "program": "dft", "energy_above_hull_meV_per_atom": 85, "magnetic_order": "none"}, "notes_on_the_results": {"notes": ["Those differ slightly, which adds to the error of any difference between the runs, and can by itself fail a check.", "The field's first k-mesh was too coarse, so HSE06's response is from a finer one.", "Light that passes straight through the layers has indices of 2.693 and 2.971, which differ by 0.278.", "Where the gap without exact exchange is narrow or closed, as it is here, HSE06's electronic permittivity can be far off.", "The remaining notes are on the crystal's structure and ground state.", "Another structure of this formula, one from Alexandria in space group P1 too but with its atoms arranged differently, lies 22 meV per atom below the crystal.", "At its size, the gap in r²SCAN+rVV10 is typically 20 to 40% too narrow, by our tests, and can be under half the real one."]}, "run_times": {"this_property": ["HSE06 single point (8 atoms, 48 k-points): 26 s on 16 vCPUs (AMD EPYC).", "HSE06 DFPT permittivity and Born charges with their ground state (8 atoms, 48 k-points): 10 min on 32 vCPUs (AMD EPYC).", "r²SCAN DFPT permittivity and Born charges with their ground state (8 atoms, 48 k-points): 2.0 min on 16 vCPUs (AMD EPYC).", "r²SCAN DFPT permittivity and Born charges with their ground state (8 atoms, 96 k-points, further k-points of its own for the field's response): 89 s on 16 vCPUs (AMD EPYC).", "HSE06 DFPT permittivity and Born charges with their ground state (8 atoms, 180 k-points, further k-points of its own for the field's response): 5.6 min on 32 vCPUs (AMD EPYC).", "Together these used 9.4 vCPU-hours."]}}